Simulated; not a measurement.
{"formula": "In2O(TeO3)2", "space_group": "C2/c", "property": "band gap", "method": {"name": "HSE06, without phonons or spin–orbit coupling, but for the values that name the coupling", "program": "dft", "known_error": "In our tests on 31 oxides and halides of Zn, Cd, Ga, In, Ge, Sn or Sb, HSE06's gap was nearly always narrower than the measured one, by 0.55 eV on average."}, "notes": ["HSE06's band edges were sought on its k-mesh, at points where the ground state's bands lie at or near their edges, and where its own levels pointed to a narrower gap. So a place that symmetry doesn't fix is usually taken from those bands, and is only rough.", "The change that spin–orbit coupling makes to the gap is from HSE06 made self-consistent with it.", "Coordinates of k are in the reciprocal axes of the conventional cell."], "structure": {"cell": {"a": 9.394, "b": 8.201, "c": 9.957, "beta": 115.02}, "sites": [["In", "8f", 0.1326, 0.0752, 0.441], ["Te", "8f", 0.214, 0.2536, 0.8015], ["O", "4e", 0, 0.9272, 0.25], ["O", "8f", 0.0991, 0.1209, 0.0789], ["O", "8f", 0.1913, 0.4264, 0.0791], ["O", "8f", 0.2237, 0.2874, 0.3573]], "relaxed_in": "r²SCAN", "starting_structure": "a calculated one from the Alexandria database"}, "values": {"band_gap_eV": 4.0, "gap_type": "indirect", "valence_top_at": "Γ", "conduction_bottom_at": "near k = (0.23, 0, 0.35)", "least_direct_gap_eV": 4.13, "least_direct_gap_at": "near k = (0.13, 0, 0.27)", "band_gap_with_spin_orbit_eV": 3.98, "least_direct_gap_with_spin_orbit_eV": 4.1}, "ground_state": {"method": "r²SCAN", "program": "dft", "energy_above_hull_meV_per_atom": 96, "band_gap_eV": 3.13, "band_gap_with_spin_orbit_eV": 3.11, "magnetic_order": "none"}, "run_times": {"this_property": ["HSE06 single point with band energies, 2 runs (22 atoms): 19 s (12 k-points, bands at 2 k-points) and 27 s (18 k-points, bands at 6 k-points) on 16 vCPUs (AMD EPYC).", "HSE06+SOC single point with band energies (22 atoms, 12 k-points, bands at 2 k-points): 68 s on 32 vCPUs (AMD EPYC).", "Together these used 49 vCPU-minutes."]}}